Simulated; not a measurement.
{"formula": "CaAg2Au4Ga", "space_group": "R-3m", "property": "plasma frequency and Fermi velocity", "method": {"name": "r²SCAN", "program": "The DFT code and BoltzTraP2 26.3.1", "known_error": "In our tests on 28 metals, its plasma frequencies missed the measured ones by 13% in the median and were mostly too high, most of all in the magnets Fe and FeSn, at 1.7 and 2.6 times the measured."}, "notes": ["BoltzTraP2 interpolated the bands from 2891 irreducible k-points. The sums over the Fermi surface are at 300 K, without spin–orbit coupling. The plasma frequency is Drude's, unscreened. All electrons are taken to have one mean free path λ, which isn't calculated. Correlations that make electrons heavier are left out."], "structure": {"cell": {"a": 4.749, "c": 22.813}, "sites": [["Ca", "3a", 0, 0, 0], ["Ag", "6c", 0, 0, 0.259], ["Au", "6c", 0, 0, 0.1346], ["Au", "6c", 0, 0, 0.3884], ["Ga", "3b", 0, 0, 0.5]], "relaxed_in": "r²SCAN", "starting_structure": "a calculated one from the Alexandria database"}, "values": {"plasma_frequency_eV": 5.77, "rms_fermi_velocity_1e5_m_per_s": 9.63, "resistivity_times_mean_free_path_1e-16_ohm_m2": 14.8, "lowest_plasma_frequency_eV": 4.63, "highest_plasma_frequency_eV": 6.26, "resistivity_times_mean_free_path_along_best_axis_1e-16_ohm_m2": 13.0, "resistivity_times_mean_free_path_along_worst_axis_1e-16_ohm_m2": 20.3}, "ground_state": {"method": "r²SCAN", "program": "dft", "energy_above_hull_meV_per_atom": 118, "magnetic_order": "none"}, "notes_on_the_results": {"notes": ["The plasma frequency is 6.26 eV in the ab plane and 4.63 along c, with a root mean square of 5.77. On their own k-mesh, these sums have 0.26 states per eV and atom at the Fermi level.", "The resistivity times λ is 13.0 × 10⁻¹⁶ Ω m² in the ab plane and 20.3 along c, with a harmonic mean of 14.8."]}, "run_times": {"this_property": ["r²SCAN single point with band energies, 2 runs (8 atoms, 338 k-points): 15 s (bands at 58 k-points) and 24 s (bands at 144 k-points) on 4 vCPUs (Intel Xeon).", "r²SCAN single point with band energies, 9 runs (8 atoms, 338 k-points): from 11 s (bands at 320 k-points) to 56 s (bands at 964 k-points) on 16 vCPUs, summing to 3.8 min.", "BoltzTraP2, band interpolation and Boltzmann transport, 5 runs (8 atoms): from 10 s (4 bands, 58 irreducible k-points) to 72 s (5 bands, 2,891 irreducible k-points) on 4 vCPUs (AMD EPYC), summing to 2.2 min.", "Together these used 72 vCPU-minutes."]}}